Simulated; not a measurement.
{"formula": "HfTiAu", "space_group": "P4/nmm", "property": "plasma frequency and Fermi velocity", "method": {"name": "r²SCAN", "program": "The DFT code and BoltzTraP2 26.3.1", "known_error": "In our tests on 28 metals, its plasma frequencies missed the measured ones by 13% in the median and were mostly too high, most of all in the magnets Fe and FeSn, at 1.7 and 2.6 times the measured."}, "notes": ["BoltzTraP2 interpolated the bands from 252 irreducible k-points. The sums over the Fermi surface are at 300 K, without spin–orbit coupling, averaged over magnetic domains. The plasma frequency is Drude's, unscreened. All electrons are taken to have one mean free path λ, which isn't calculated. Correlations that make electrons heavier are left out.", "These are the figures of the magnetic order that is given, and can change much with that order."], "caution": "The crystal's structure or ground state is in some doubt; see the notes after the results.", "values": {"plasma_frequency_eV": 2.9, "rms_fermi_velocity_1e5_m_per_s": 3.45, "resistivity_times_mean_free_path_1e-16_ohm_m2": 21.0, "lowest_plasma_frequency_eV": 2.8, "highest_plasma_frequency_eV": 2.94, "resistivity_times_mean_free_path_along_best_axis_1e-16_ohm_m2": 19.6, "resistivity_times_mean_free_path_along_worst_axis_1e-16_ohm_m2": 24.5}, "structure": {"origin_choice": 2, "cell": {"a": 3.512, "c": 9.102}, "sites": [["Hf", "2c", 0.25, 0.25, 0.2423], ["Ti", "2c", 0.25, 0.25, 0.5639], ["Au", "2c", 0.25, 0.25, 0.9096]], "relaxed_in": "r²SCAN", "starting_structure": "a calculated one from the Alexandria database"}, "ground_state": {"method": "r²SCAN", "program": "dft", "energy_above_hull_meV_per_atom": 75, "magnetic_order": "antiferromagnetic", "kind_of_order_is_decided_in_this_method": false}, "notes_on_the_results": {"notes": ["The plasma frequency is 2.94 eV in the ab plane and 2.80 along c, with a root mean square of 2.90. On their own k-mesh, these sums have 0.50 states per eV and atom at the Fermi level.", "The resistivity times λ is 19.6 × 10⁻¹⁶ Ω m² in the ab plane and 24.5 along c, with a harmonic mean of 21.0.", "The remaining notes are on the crystal's structure and ground state.", "The magnetic order is undecided, since the lowest states are too close to rank with confidence. Only some starts reach its moments, and DFT often gives such a metal moments that the real one lacks, so this one's may not be real.", "In its magnetic order, a distortion strains the crystal by up to 0.3%, which is averaged out in the structure that is given."]}, "run_times": {"this_property": ["r²SCAN single point with band energies, 3 runs (12 atoms, 384 k-points, spin-polarised): from 55 s (bands at 104 k-points) to 92 s (bands at 320 k-points) on 16 vCPUs (AMD EPYC), summing to 3.5 min.", "BoltzTraP2, band interpolation and Boltzmann transport, 2 runs (12 atoms): 4 s (16 bands, 104 irreducible k-points) and 4 s (18 bands, 252 irreducible k-points) on 4 vCPUs (Intel Xeon).", "Together these used 57 vCPU-minutes."]}}